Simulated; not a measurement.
{"formula": "Ca3WO6", "space_group": "P2_1/c", "property": "relaxed structure and ground state", "method": {"name": "PBEsol", "program": "VASP 6.6.1", "in_general": "The crystal is relaxed with density functional theory in VASP, a plane-wave PAW code, using PBEsol, a GGA functional, with spin. DFT starts from a learned potential's guess (PET-MAD or PET-OMat) where that lies near the starting structure, and from the starting structure too where the guess goes far. A few collinear magnetic orders are tried wherever a moment survives, and the relaxation keeps the starting symmetry unless such an order lowers it. All this is at 0 K, for perfectly ordered crystals, without zero-point energy, spin–orbit coupling, a Hubbard U or long-range dispersion forces. VASP gives the energies, forces and stresses, and our own optimiser moves the atoms and the cell, with the stress corrected for the finite cutoff."}, "values": {"volume_Å3_per_atom": 12.67, "density_g_per_cm3": 5.24, "formation_energy_eV_per_atom": -2.901, "band_gap_eV": 3.2, "least_direct_gap_eV": 3.41, "magnetic_order": "none"}, "structure": {"cell": {"a": 5.499, "b": 5.791, "c": 9.65, "beta": 124.45}, "sites": [["Ca", "2a", 0, 0, 0], ["Ca", "4e", 0.2252, 0.0587, 0.7424], ["W", "2d", 0.5, 0, 0.5], ["O", "4e", 0.1642, 0.1765, 0.4493], ["O", "4e", 0.2578, 0.7247, 0.4258], ["O", "4e", 0.3923, 0.0565, 0.2747]], "relaxed_in": "PBEsol", "starting_structure": "a measured one from the Crystallography Open Database", "before_relaxation": {"space_group": "P2_1/c", "cell": {"a": 5.552, "b": 5.81, "c": 9.728, "beta": 124.61}, "sites": [["Ca", "2a", 0, 0, 0], ["Ca", "4e", 0.2294, 0.0569, 0.7442], ["W", "2d", 0.5, 0, 0.5], ["O", "4e", 0.1676, 0.1755, 0.4505], ["O", "4e", 0.2641, 0.7248, 0.4306], ["O", "4e", 0.387, 0.0526, 0.2746]]}}, "measured": ["Measured at an unlisted temperature: a = 5.552 Å, b = 5.810 Å, c = 9.728 Å and β = 124.61° (Day et al., Journal of Solid State Chemistry, 2011; COD 1563081). The relaxed volume is 1.9% smaller. In the measured cell, the relaxed fractional coordinates put every atom within 0.04 Å of its measured place."], "notes_on_the_results": {"notes": ["Relaxed Ca₃WO₆: space group P2_1/c, 20 atoms in the primitive cell, 12.67 Å³ per atom, 5.24 g/cm³", "Neighbours: Ca1 has 6 O (2 at 2.25, 2 at 2.31 and 2 at 2.32 Å) [CaO₆ octahedron, angles 84 to 96°]. Ca2 has 8 O at 2.30 to 2.99 Å [1 more O at 3.37 Å]. W has 6 O (2 at 1.92, 2 at 1.93 and 2 at 1.94 Å) [WO₆ octahedron]. O1 has 1 W at 1.92 Å and 4 Ca (2 at 2.25 to 2.32 and 2 at 2.69 to 2.74 Å). O2 has 1 W at 1.94 Å and 4 Ca (3 at 2.32 to 2.53 and 1 at 2.99 Å). O3 has 1 W at 1.93 Å and 3 Ca (1 at 2.30, 1 at 2.31 and 1 at 2.36 Å). The shortest Ca–Ca distance is 3.20 Å and Ca–W 3.28 Å.", "Formation energy: −2.901 eV per atom, from fcc Ca (space group Fm-3m), bcc W (space group Im-3m) and O₂ molecules.", "Magnetism: no moments survive from a start with parallel spins.", "Band gap (PBEsol): 3.20 eV, indirect, from the zone-boundary point k = (0.5, 0, 0) to Γ. The least direct gap is 3.41 eV, at Γ. Here k is in the reciprocal axes of the conventional cell."]}, "run_times": {"this_calculation": ["VASP, PBEsol single point, 2 runs (20 atoms): 54 s (24 k-points, spin-polarised, light settings) and 2.6 min (90 k-points) on 32 vCPUs.", "The learned potential PET-OMat, finite-difference Hessian to precondition DFT's relaxation (20 atoms): 8 s on 4 vCPUs (Intel Xeon).", "VASP, PBEsol relaxation (20 atoms, 24 k-points, 3 steps): 2.7 min on 32 vCPUs (AMD EPYC).", "VASP, PBEsol single point with band energies (20 atoms, 36 k-points, bands at 118 k-points): 3.9 min on 32 vCPUs (AMD EPYC).", "Together these used 5.4 vCPU-hours."]}}